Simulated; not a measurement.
{"formula": "MgPt7Si2", "space_group": "I4/mmm", "property": "plasma frequency and Fermi velocity", "method": {"name": "r²SCAN", "program": "The DFT code and BoltzTraP2 26.3.1", "known_error": "In our tests on 28 metals, its plasma frequencies missed the measured ones by 13% in the median and were mostly too high, most of all in the magnets Fe and FeSn, at 1.7 and 2.6 times the measured."}, "notes": ["BoltzTraP2 interpolated the bands from 335 irreducible k-points. The sums over the Fermi surface are at 300 K, without spin–orbit coupling. The plasma frequency is Drude's, unscreened. All electrons are taken to have one mean free path λ, which isn't calculated. Correlations that make electrons heavier are left out."], "structure": {"cell": {"a": 3.969, "c": 19.535}, "sites": [["Mg", "2a", 0, 0, 0], ["Pt", "2b", 0, 0, 0.5], ["Pt", "4d", 0, 0.5, 0.25], ["Pt", "8g", 0, 0.5, 0.1033], ["Si", "4e", 0, 0, 0.326]], "relaxed_in": "r²SCAN", "starting_structure": "a calculated one from the Alexandria database"}, "values": {"plasma_frequency_eV": 4.03, "rms_fermi_velocity_1e5_m_per_s": 4.68, "resistivity_times_mean_free_path_1e-16_ohm_m2": 16.3, "lowest_plasma_frequency_eV": 3.8, "highest_plasma_frequency_eV": 4.14, "resistivity_times_mean_free_path_along_best_axis_1e-16_ohm_m2": 16.0, "resistivity_times_mean_free_path_along_worst_axis_1e-16_ohm_m2": 16.5}, "ground_state": {"method": "r²SCAN", "program": "dft", "energy_above_hull_meV_per_atom": 0, "magnetic_order": "none"}, "notes_on_the_results": {"notes": ["The plasma frequency is 4.14 eV in the ab plane and 3.80 along c, with a root mean square of 4.03. On their own k-mesh, these sums have 0.44 states per eV and atom at the Fermi level.", "The resistivity times λ is 16.5 × 10⁻¹⁶ Ω m² in the ab plane and 16.0 along c, with a harmonic mean of 16.3."]}, "run_times": {"this_property": ["r²SCAN single point with band energies (10 atoms, 288 k-points, bands at 65 k-points): 18 s on 4 vCPUs (AMD EPYC).", "r²SCAN single point with band energies, 4 runs (10 atoms, 288 k-points): from 10 s (bands at 157 k-points) to 17 s (bands at 320 k-points) on 16 vCPUs (AMD EPYC), summing to 61 s.", "BoltzTraP2, band interpolation and Boltzmann transport, 3 runs (10 atoms, 7 bands): from 5 s (65 irreducible k-points) to 7 s (335 irreducible k-points) on 4 vCPUs (AMD EPYC), summing to 18 s.", "Together these used 19 vCPU-minutes."]}}